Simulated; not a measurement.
{"formula": "RbFeBr4", "space_group": "P2_1/m", "property": "orbital make-up of the electronic states", "method": {"name": "r²SCAN+U+rVV10 (U = 2.5 eV on Fe), with Löwdin's projections of the states", "program": "our DFT code", "known_error": "In our tests on eleven compounds of Cr to Ni, VASP's U, which acts on other orbitals than our DFT code's, gave the d states 1 to 9 points more of the valence edge, in one made the lowest empty state another band's, and moved the d states' centre up by up to 0.4 eV and the anion's p down by up to 0.6 in the five where those were compared, while another choice of orbitals often changes a share by 10 to 60% of itself."}, "notes": ["Our DFT code projects the states on free atoms' orbitals, made orthogonal by Löwdin's method, and our own script averages over energy, so counts and shares are approximate.", "A shell's centre is the mean energy of the middle 80% of its filled states, over all its element's atoms, and its marks are the means around their 10% and 90% points. Its count includes its share of the bonds, so a formally empty shell has one too.", "Energies are from the valence-band top, and states are counted down to −12 eV, or −17 for Rb 4p and Br 4p. A shell may have gaps between its marks, so its centre is a mean and needn't be a level. Weight in a distant band can pull a mark far out, and the centre too.", "The U lowers the filled states of the shell that it acts on and raises the empty ones, so these figures depend on its size.", "The shares of the highest filled and the lowest empty state are means over any states that are degenerate with them. Those within 0.3 eV can differ, since a flatter band nearby can outweigh that state.", "The rest of the states lies in shells that aren't named, such as most elements' outer s, or in no orbital, as between the atoms. Most metals' empty p shells aren't projected on, so their neighbours' counts and shares take in part of that weight.", "These states are calculated without spin–orbit coupling, which would split Br 4p and Rb 4p.", "The remaining notes are on the crystal's structure and ground state.", "In our tests on five chlorides and bromides, the gap in r²SCAN with a U was up to 1.5 eV too narrow.", "r²SCAN+U+rVV10 can choose the wrong magnetic order, or give one to a crystal that really has none."], "caution": "The crystal's structure or ground state is in some doubt; see the notes after the results.", "values": {"filled_shells": {"Rb 4p": {"electrons_per_atom": 6.0, "centre_eV": -9.07, "lower_mark_eV": -9.1, "upper_mark_eV": -9.0}, "Fe 3d": {"electrons_per_atom": 5.9, "centre_eV": -5.32, "lower_mark_eV": -6.0, "upper_mark_eV": -1.3}, "Br 4p": {"electrons_per_atom": 5.5, "centre_eV": -1.23, "lower_mark_eV": -2.7, "upper_mark_eV": -0.3}}, "shares_within_0.3_eV_of_the_valence_band_top_percent": {"Br 4p": 96, "Fe 3d": 4, "the rest": 1}, "shares_within_0.3_eV_of_the_conduction_band_bottom_percent": {"Fe 3d": 77, "Br 4p": 20, "the rest": 3}, "shares_of_the_highest_filled_state_percent": {"Br 4p": 95, "Fe 3d": 5, "the rest": 1}, "shares_of_the_lowest_empty_state_percent": {"Fe 3d": 72, "Br 4p": 25, "the rest": 3}}, "structure": {"cell": {"a": 6.681, "b": 9.994, "c": 6.736, "beta": 99.4}, "sites": [["Rb", "2e", 0.0801, 0.25, 0.217], ["Fe", "2e", 0.5763, 0.25, 0.7162], ["Br", "2e", 0.2257, 0.25, 0.734], ["Br", "2e", 0.6098, 0.25, 0.3738], ["Br", "4f", 0.267, 0.5611, 0.1181]], "relaxed_in": "r²SCAN+U+rVV10 (U = 2.5 eV on Fe)", "starting_structure": "a calculated one from the Alexandria database"}, "ground_state": {"method": "r²SCAN+U+rVV10", "program": "our DFT code", "energy_above_hull_meV_per_atom": 24, "magnetic_order": "antiferromagnetic"}, "notes_on_the_results": {"notes": ["The highest energy at which Rb 4p holds most of the states is −9.01 eV, and the next band begins 3.00 eV above that.", "The remaining notes are on the crystal's structure and ground state.", "The crystal's relaxation moved far from the starting structure.", "Another structure of this formula, one from our own calculations in space group P2_1/c, lies 15 meV per atom below the crystal."]}, "run_times": {"this_property": ["Our DFT code, r²SCAN+U+rVV10 single point with density of states (12 atoms, 48 k-points, 486-point k-mesh for the density of states, spin-polarised): 5.2 min on 16 vCPUs (Intel Xeon)."]}}